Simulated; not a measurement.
{"material": "Rh(001) on Ni₂B(101) (CuAl₂ structure)", "family": "metal films on borides", "design": {"metal": "Rh(001)", "substrate": "Ni2B(101)"}, "interface": "Rh(001) on Ni₂B(101) (CuAl₂ structure)", "metal_structure": "fcc", "model": "A clean film on a clean face, at 0 K. It is strained to a common cell with at least six of its atoms to a layer, and never to a smaller one or a multiple of that, even where the two lattices match, so it usually meets the face at many different sites. The work of adhesion is the work to part them, or twice the metal's surface energy if that is less. The contact angle follows from it by the Young–Dupré equation.", "method": "r²SCAN+rVV10 with PAW at 450 eV, in the DFT code. The learned potential PET-MAD searched for the face's reconstruction and the film's placing, and DFT relaxed the lowest that it found, with the ceramic's lower half held and the film's outer layers rigid. There is no dipole correction. Each material's crystal and surface energy, and an insulator's band edges, were calculated once beforehand, and aren't among this design's timed runs.", "check_against_measurements": {"summary": "The work of adhesion was compared with published wetting, mostly read at second hand (Samsonov 1973, Passerone 2006 and 2007, and others). Nearly all is of liquid drops, whose works were divided by 0.78, the median ratio of the liquids' measured tensions to the calculated surface energies. On 18 pairs, changes were 1.21 J/m² off, against 1.36 for predicting none. All 18 were calculated to wet fully, though 13 were measured at over 90°, perhaps on oxidised faces. Each value is then twice the metal's surface energy, whatever the substrate. With one disputed pair, Cu on TiB₂, the method is no better than predicting no change. The height is unchecked. Those pairs are all on TiB₂, ZrB₂ and HfB₂, so the other borides are unchecked, as are films of Sb, Bi and compounds.", "properties": {"work of adhesion": {"bar": "missed, with an error in a change of 1.21 J/m² where at most 0.45 was allowed, and 55% of signs right where 80% were needed", "least_change_taken_as_resolved": "1.3 J/m²"}}}, "work_of_adhesion_J_per_m2": 4.63, "work_to_part_J_per_m2": 4.63, "work_to_part_before_sides_relax_J_per_m2": 5.23, "work_to_part_by_PET_MAD_J_per_m2": 3.79, "given_back_as_sides_relax_J_per_m2": {"film": 0.22, "ceramic": 0.38}, "contact_angle_degrees": 60, "metal_surface_energy_J_per_m2": 3.08, "ceramic_surface_energy_mean_of_both_faces_J_per_m2": 2.85, "first_layer_above_highest_ceramic_atom_angstrom": 1.61, "first_layer_to_nearest_ceramic_atom": {"Rh–Ni": {"least_angstrom": 2.3, "mean_angstrom": 2.43, "film_atoms": 9, "film_atoms_near_the_least": 9, "near_means_within_angstrom": 0.35}, "Rh–B": {"least_angstrom": 2.06, "mean_angstrom": 2.43, "film_atoms": 9, "film_atoms_near_the_least": 6, "near_means_within_angstrom": 0.35}}, "in_the_top_angstrom_of_a_cell_of_the_bare_face": "2 Ni and 1 B", "area_angstrom2": 63.6, "film_principal_strains": [0.0316, -0.0448], "angle_as_laid_between_film_shortest_in_plane_bond_and_face_shortest_repeat_degrees": 0.0, "k_mesh": [3, 3, 1], "crystals": ["Ni₂B is indexed in I4/mcm, with a = 4.919 Å, c = 4.199 Å, as DFT relaxed it. It started from the Crystallography Open Database's entry 1511265, which PET-MAD relaxed first."], "structure_relaxed_by_PET_MAD": {"cell_angstrom": [[8.126, 0.0, 0.0], [-2.17, 7.831, 0.0], [0.0, 0.0, 26.998]], "elements": ["Ni", "Ni", "Ni", "Ni", "B", "B", "B", "B", "Ni", "Ni", "Ni", "Ni", "Ni", "Ni", "Ni", "Ni", "B", "B", "B", "B", "Ni", "Ni", "Ni", "Ni", "Ni", "Ni", "Ni", "Ni", "B", "B", "B", "B", "Ni", "Ni", "Ni", "Ni", "Ni", "Ni", "Ni", "Ni", "B", "B", "B", "B", "Ni", "Ni", "Ni", "Ni", "Ni", "Ni", "Ni", "Ni", "B", "B", "B", "B", "Ni", "Ni", "Ni", "Ni", "Ni", "Ni", "Ni", "Ni", "B", "B", "B", "B", "Ni", "Ni", "Ni", "Ni", "Rh", "Rh", "Rh", "Rh", "Rh", "Rh", "Rh", "Rh", "Rh", "Rh", "Rh", "Rh", "Rh", "Rh", "Rh", "Rh", "Rh", "Rh", "Rh", "Rh", "Rh", "Rh", "Rh", "Rh", "Rh", "Rh", "Rh", "Rh", "Rh", "Rh", "Rh", "Rh", "Rh", "Rh", "Rh", "Rh"], "positions_angstrom": [[2.299, 3.397, 5.5], [1.214, 7.312, 5.5], [6.362, 3.397, 5.5], [5.277, 7.312, 5.5], [0.259, 2.906, 5.764], [-0.826, 6.822, 5.764], [4.322, 2.906, 5.764], [3.236, 6.822, 5.764], [1.258, 1.032, 5.913], [0.173, 4.948, 5.913], [5.321, 1.032, 5.913], [4.236, 4.948, 5.913], [3.277, 1.622, 6.981], [2.192, 5.538, 6.981], [7.34, 1.622, 6.981], [6.255, 5.538, 6.981], [-0.819, 3.727, 7.244], [-1.904, 7.643, 7.244], [3.244, 3.727, 7.244], [2.159, 7.643, 7.244], [1.209, 3.201, 7.56], [0.124, 7.116, 7.56], [5.272, 3.201, 7.56], [4.186, 7.116, 7.56], [1.206, 1.124, 8.609], [0.121, 5.039, 8.609], [5.269, 1.124, 8.609], [4.184, 5.039, 8.609], [3.243, 0.624, 8.866], [2.158, 4.539, 8.866], [7.306, 0.624, 8.866], [6.221, 4.539, 8.866], [3.185, 2.716, 9.126], [2.1, 6.631, 9.126], [7.248, 2.716, 9.126], [6.163, 6.631, 9.126], [1.123, 3.286, 10.231], [0.031, 7.202, 10.217], [5.198, 3.3, 10.219], [4.12, 7.189, 10.21], [2.142, 1.446, 10.501], [1.046, 5.358, 10.49], [6.227, 1.482, 10.473], [5.136, 5.409, 10.529], [0.121, 0.929, 10.751], [-0.991, 4.882, 10.748], [4.184, 0.966, 10.716], [3.113, 4.87, 10.728], [3.118, 2.8, 11.76], [2.007, 6.713, 11.723], [7.19, 2.785, 11.86], [6.099, 6.696, 11.972], [1.093, 2.246, 12.064], [-0.032, 6.163, 12.082], [5.103, 2.295, 12.086], [4.04, 6.196, 12.079], [2.058, 0.411, 12.393], [0.914, 4.365, 12.381], [6.14, 0.5, 12.296], [5.142, 4.382, 12.392], [0.085, 1.111, 13.518], [-1.084, 5.054, 13.692], [4.023, 1.072, 13.44], [3.022, 4.968, 13.357], [-0.137, 3.168, 13.988], [-1.198, 7.137, 14.046], [4.055, 3.17, 13.628], [2.835, 7.098, 13.58], [2.022, 2.708, 13.813], [0.985, 6.43, 13.799], [6.029, 2.396, 13.891], [4.734, 6.73, 13.94], [4.403, 11.332, 15.906], [6.815, 12.179, 15.418], [9.323, 13.01, 15.79], [5.037, 8.678, 15.809], [7.474, 9.483, 15.85], [10.01, 10.413, 15.613], [3.693, 13.857, 15.884], [8.182, 7.006, 15.86], [10.748, 7.706, 15.579], [2.73, 12.137, 17.698], [5.283, 13.007, 17.718], [7.716, 13.888, 17.662], [3.447, 9.548, 17.668], [5.943, 10.398, 17.718], [8.391, 11.288, 17.585], [4.172, 6.948, 17.654], [6.638, 7.796, 17.75], [9.138, 8.661, 17.659], [4.346, 11.276, 19.604], [6.813, 12.146, 19.604], [9.281, 13.016, 19.604], [5.069, 8.666, 19.604], [7.537, 9.536, 19.604], [10.004, 10.406, 19.604], [3.623, 13.886, 19.604], [8.26, 6.926, 19.604], [10.728, 7.796, 19.604], [2.751, 12.146, 21.498], [5.218, 13.016, 21.498], [7.686, 13.886, 21.498], [3.474, 9.536, 21.498], [5.941, 10.406, 21.498], [8.409, 11.276, 21.498], [4.197, 6.926, 21.498], [6.665, 7.796, 21.498], [9.132, 8.666, 21.498]]}, "structure_relaxed_by_DFT": {"cell_angstrom": [[8.126, 0.0, 0.0], [-2.17, 7.831, 0.0], [0.0, 0.0, 26.998]], "elements": ["Ni", "Ni", "Ni", "Ni", "B", "B", "B", "B", "Ni", "Ni", "Ni", "Ni", "Ni", "Ni", "Ni", "Ni", "B", "B", "B", "B", "Ni", "Ni", "Ni", "Ni", "Ni", "Ni", "Ni", "Ni", "B", "B", "B", "B", "Ni", "Ni", "Ni", "Ni", "Ni", "Ni", "Ni", "Ni", "B", "B", "B", "B", "Ni", "Ni", "Ni", "Ni", "Ni", "Ni", "Ni", "Ni", "B", "B", "B", "B", "Ni", "Ni", "Ni", "Ni", "Ni", "Ni", "Ni", "Ni", "B", "B", "B", "B", "Ni", "Ni", "Ni", "Ni", "Rh", "Rh", "Rh", "Rh", "Rh", "Rh", "Rh", "Rh", "Rh", "Rh", "Rh", "Rh", "Rh", "Rh", "Rh", "Rh", "Rh", "Rh", "Rh", "Rh", "Rh", "Rh", "Rh", "Rh", "Rh", "Rh", "Rh", "Rh", "Rh", "Rh", "Rh", "Rh", "Rh", "Rh", "Rh", "Rh"], "positions_angstrom": [[2.299, 3.397, 5.5], [1.214, 7.312, 5.5], [6.362, 3.397, 5.5], [5.277, 7.312, 5.5], [0.259, 2.906, 5.764], [-0.826, 6.822, 5.764], [4.322, 2.906, 5.764], [3.236, 6.822, 5.764], [1.258, 1.032, 5.913], [0.173, 4.948, 5.913], [5.321, 1.032, 5.913], [4.236, 4.948, 5.913], [3.277, 1.622, 6.981], [2.192, 5.538, 6.981], [7.34, 1.622, 6.981], [6.255, 5.538, 6.981], [-0.819, 3.727, 7.244], [-1.904, 7.643, 7.244], [3.244, 3.727, 7.244], [2.159, 7.643, 7.244], [1.209, 3.201, 7.56], [0.124, 7.116, 7.56], [5.272, 3.201, 7.56], [4.186, 7.116, 7.56], [1.206, 1.124, 8.609], [0.121, 5.039, 8.609], [5.269, 1.124, 8.609], [4.184, 5.039, 8.609], [3.243, 0.624, 8.866], [2.158, 4.539, 8.866], [7.306, 0.624, 8.866], [6.221, 4.539, 8.866], [3.185, 2.716, 9.126], [2.1, 6.631, 9.126], [7.248, 2.716, 9.126], [6.163, 6.631, 9.126], [1.122, 3.284, 10.22], [0.023, 7.194, 10.2], [5.189, 3.293, 10.203], [4.12, 7.178, 10.195], [2.148, 1.434, 10.473], [1.047, 5.351, 10.477], [6.221, 1.476, 10.46], [5.145, 5.39, 10.492], [0.122, 0.928, 10.745], [-0.985, 4.864, 10.736], [4.182, 0.955, 10.702], [3.116, 4.859, 10.721], [3.123, 2.785, 11.73], [2.011, 6.711, 11.687], [7.189, 2.789, 11.841], [6.11, 6.688, 11.931], [1.103, 2.247, 12.024], [-0.007, 6.15, 12.028], [5.127, 2.287, 12.03], [4.045, 6.196, 12.044], [2.075, 0.394, 12.367], [0.92, 4.353, 12.373], [6.156, 0.491, 12.266], [5.161, 4.375, 12.362], [0.09, 1.117, 13.445], [-1.066, 5.077, 13.661], [4.043, 1.057, 13.388], [3.035, 4.946, 13.308], [-0.146, 3.157, 13.943], [-1.258, 7.166, 14.056], [4.077, 3.154, 13.574], [2.864, 7.071, 13.526], [2.049, 2.693, 13.779], [1.018, 6.417, 13.765], [6.027, 2.343, 13.859], [4.749, 6.697, 13.895], [4.419, 11.353, 15.789], [6.848, 12.169, 15.352], [9.337, 13.015, 15.709], [5.05, 8.658, 15.703], [7.475, 9.457, 15.766], [10.016, 10.412, 15.554], [3.699, 13.837, 15.814], [8.18, 6.98, 15.78], [10.748, 7.717, 15.524], [2.743, 12.122, 17.603], [5.289, 13.004, 17.628], [7.727, 13.871, 17.581], [3.46, 9.542, 17.568], [5.947, 10.393, 17.618], [8.399, 11.279, 17.522], [4.18, 6.945, 17.57], [6.648, 7.794, 17.66], [9.146, 8.644, 17.566], [4.356, 11.271, 19.504], [6.823, 12.141, 19.504], [9.291, 13.012, 19.504], [5.079, 8.661, 19.504], [7.546, 9.531, 19.504], [10.014, 10.401, 19.504], [3.632, 13.882, 19.504], [8.27, 6.921, 19.504], [10.737, 7.791, 19.504], [2.76, 12.141, 21.398], [5.228, 13.012, 21.398], [7.695, 13.882, 21.398], [3.484, 9.531, 21.398], [5.951, 10.401, 21.398], [8.419, 11.271, 21.398], [4.207, 6.921, 21.398], [6.674, 7.791, 21.398], [9.142, 8.661, 21.398]]}, "notes_on_the_results": {"warnings": ["The ceramic's top, from which the height is taken, is at its highest B, and 0.22 Å above the bare face's. Of the atoms in its outer 1 Å, 2 of 4 B have risen by 0.37 to 0.48 Å, 1 of 8 Ni has risen by 0.23 Å and 1 of 8 Ni has sunk by 0.12 Å. The rest have kept their heights within 0.1 Å."]}, "run_times": ["search of a film's placings with PET-MAD (108 atoms): 121 s on 16 vCPUs (AMD EPYC).", "r²SCAN+rVV10 relaxation of a slab, 5 runs (36 to 108 atoms): 26 to 289 s each on 16 vCPUs (AMD EPYC)."]}